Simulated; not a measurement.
{"formula": "Ba2Rh3Bi5", "space_group": "Ibam", "property": "relaxed structure and formation energy", "method": {"name": "r²SCAN+rVV10", "program": "dft"}, "notes": ["The values with spin–orbit coupling rest on a further run, with no atom moved. All the others leave it out. In our tests on four compounds of Pb, formation energies lay 0.12 eV per atom below measured enthalpies on average without the coupling, and 0.03 below with it.", "The hull is built from a list of measured and predicted phases of these elements, in the same method. Most of those were relaxed by a learned potential and then loosely by DFT, which in a few left the potential's cell as it was.", "In our tests the cohesive energies of 22 transition metals missed by 0.4 eV per atom on average, and a compound carries its elements' errors in proportion.", "Without spin–orbit coupling, which lowers free atoms of Tl, Pb, Bi and Po, the cohesive energy is too high.", "The states at the Fermi level are averaged over about 0.1 eV.", "A label such as Rh1 counts that element's sites, in the structure's order.", "The formation energy is relative to bcc Ba, fcc Rh and rhombohedral Bi.", "Our list of phases has no other structure of this formula, so none was compared."], "structure": {"cell": {"a": 11.125, "b": 13.694, "c": 7.011}, "sites": [["Ba", "8j", 0.2414, 0.3587, 0], ["Rh", "4a", 0, 0, 0.25], ["Rh", "8j", 0.1094, 0.6311, 0], ["Bi", "4b", 0.5, 0, 0.25], ["Bi", "8g", 0, 0.2448, 0.25], ["Bi", "8j", 0.154, 0.0891, 0]], "relaxed_in": "r²SCAN+rVV10", "before_relaxation": {"source": "a calculated one from the Alexandria database", "space_group": "Ibam", "cell": {"a": 11.321, "b": 13.901, "c": 7.08}, "sites": [["Ba", "8j", 0.2424, 0.3589, 0], ["Rh", "4a", 0, 0, 0.25], ["Rh", "8j", 0.111, 0.6306, 0], ["Bi", "4b", 0.5, 0, 0.25], ["Bi", "8g", 0, 0.2465, 0.25], ["Bi", "8j", 0.1529, 0.0896, 0]]}}, "values": {"formation_energy_eV_per_atom": -0.524, "energy_above_hull_meV_per_atom": 57, "cohesive_energy_eV_per_atom": 3.99, "band_gap_eV": 0.0, "states_at_fermi_level_per_eV_per_atom": 0.42, "unenhanced_sommerfeld_coefficient_mJ_per_K2_per_mol_of_atoms": 0.99, "density_g_per_cm3": 10.12, "volume_Å3_per_atom": 26.71, "magnetic_order": "none", "formation_energy_with_spin_orbit_eV_per_atom": -0.485, "band_gap_with_spin_orbit_eV": 0.0, "states_at_fermi_level_with_spin_orbit_per_eV_per_atom": 0.44, "dimensions_of_bonding": 3, "is_polar": false, "nearest_neighbours_Å": {"Rh–Bi": 2.69, "Ba–Bi": 3.36}, "neighbours": {"Ba": "10 Bi at 3.36 to 3.82 Å and 7 Rh at 3.53 to 4.01 Å", "Rh1": "6 Bi (4 at 2.74 and 2 at 3.35 Å), 2 Rh at 3.51 Å and 4 Ba at 3.89 Å", "Rh2": "5 Bi (1 at 2.69, 2 at 2.73 and 2 at 2.79 Å) and 5 Ba at 3.53 to 4.01 Å", "Bi1": "4 Rh at 2.79 Å, 4 Bi (2 at 3.49 and 2 at 3.51 Å) and 4 Ba at 3.74 Å", "Bi2": "3 Rh (2 at 2.73 and 1 at 3.35 Å, the nearest two 103° apart), 5 Bi (2 at 3.25, 1 at 3.49 and 2 at 3.51 Å) and 4 Ba (2 at 3.57 and 2 at 3.66 Å)", "Bi3": "3 Rh (1 at 2.69 and 2 at 2.74 Å), 2 Bi at 3.25 Å and 4 Ba (1 at 3.36, 2 at 3.76 and 1 at 3.82 Å)"}, "lowest_mixture_of_other_formulas": [{"formula": "BaRhBi2", "space_group": "Cmcm", "share_of_atoms": 0.8, "formation_energy_eV_per_atom": -0.675, "structure_is_from": "Alexandria"}, {"formula": "RhBi", "space_group": "P6_3/mmc", "share_of_atoms": 0.2, "formation_energy_eV_per_atom": -0.202, "structure_is_from": "the Materials Project"}], "energy_above_that_mixture_meV_per_atom": 57}, "notes_on_the_results": {"notes": ["DFT reaches this structure both by itself and after a learned potential has taken the relaxation's first steps. No distortion of lower symmetry was looked for, except any that an order of spins or orbitals brings, so the crystal may be unstable against one.", "No lower state came from starting with parallel or opposed spins."], "on_the_method": {"known_error": "On compounds with a large volume per atom in our tests, it missed measured formation enthalpies by 0.06 eV per atom and volumes by 1.7% on average. Its competing phases and elements may have used any of our builds. Put on one zero, their energies agreed within 0.13 meV per atom in nine of ten, but about one magnetic run in fifty ended in another state."}}, "run_times": {"relaxation_and_ground_state": ["The learned potential PET-MAD, first guess at the structure, which DFT may not use (20 atoms): 15 s on 4 vCPUs (AMD EPYC).", "r²SCAN+rVV10 single point, 13 runs: from 14 s (20 atoms, 24 k-points, spin-polarised) to 1.9 min (40 atoms, 48 k-points, spin-polarised, light settings) on 16 vCPUs (Intel Xeon), summing to 7.7 min.", "r²SCAN+rVV10 relaxation, 3 runs (20 atoms): from 26 s (32 k-points, 5 steps) to 62 s (72 k-points, 8 steps) on 16 vCPUs (Intel Xeon), summing to 1.9 min.", "r²SCAN+rVV10 single point with band energies (20 atoms, 96 k-points, bands at 108 k-points): 53 s on 16 vCPUs (Intel Xeon).", "r²SCAN+rVV10 single point with density of states (20 atoms, 45 k-points, 360-point k-mesh for the density of states): 42 s on 16 vCPUs (Intel Xeon).", "r²SCAN+rVV10+SOC single point with density of states (20 atoms, 45 k-points, 360-point k-mesh for the density of states): 2.4 min on 16 vCPUs (Intel Xeon).", "Together these used 3.6 vCPU-hours."]}}